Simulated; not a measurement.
{"formula": "Ta2MoIr", "space_group": "P4/mmm", "property": "orbital make-up of the electronic states", "method": {"name": "r²SCAN, with Löwdin's projections of the states", "program": "our DFT code", "known_error": "In our tests on 61 crystals, our DFT code and VASP agreed within 0.05 eV on a centre and 1 point on a share nine times in ten, but another choice of orbitals often changes a share by 10 to 60% of itself, and typically moves a centre by 0.1 eV, or by 0.3 for an early metal's d and 0.7 for a metal's p."}, "notes": ["Our DFT code projects the states on free atoms' orbitals, made orthogonal by Löwdin's method, and our own script averages over energy, so counts and shares are approximate.", "A shell's centre is the mean energy of the middle 80% of its filled states, over all its element's atoms, and its marks are the means around their 10% and 90% points. Its count includes its share of the bonds, so a formally empty shell has one too.", "Energies are from the Fermi level, and states are counted down to −12 eV, or −17 for Ta 5d and Mo 4d. A shell may have gaps between its marks, so its centre is a mean and needn't be a level. Weight in a distant band can pull a mark far out, and the centre too.", "Densities of states are of both spins, and are converged to about 5%, except beside narrow peaks and in dips. Those at the Fermi level are averaged over about 0.1 eV, so beside a steep edge they take in its tail.", "The rest of the states lies in shells that aren't named, such as most elements' outer s, or in no orbital, as between the atoms. Most metals' empty p shells aren't projected on, so their neighbours' counts and shares take in part of that weight.", "These states are calculated without spin–orbit coupling, which would split Ir 5d and Ta 5d."], "values": {"filled_shells": {"Ta 5d": {"electrons_per_atom": 3.8, "centre_eV": -3.31, "lower_mark_eV": -5.7, "upper_mark_eV": -1.1}, "Mo 4d": {"electrons_per_atom": 5.4, "centre_eV": -2.66, "lower_mark_eV": -5.2, "upper_mark_eV": -1.0}, "Ir 5d": {"electrons_per_atom": 7.8, "centre_eV": -4.14, "lower_mark_eV": -5.7, "upper_mark_eV": -1.8}}, "states_at_the_fermi_level_per_eV_per_atom": 0.52, "mean_states_per_eV_per_atom_in_ranges_from_the_fermi_level": {"−1.5 to 0 eV": 0.52, "−0.3 to 0 eV": 0.42, "0 to 0.3 eV": 0.68, "0 to 1.5 eV": 0.91}, "shares_at_the_fermi_level_percent": {"Ta 5d": 50, "Ir 5d": 25, "Mo 4d": 13, "the rest": 13}, "states_at_the_fermi_level_per_eV_per_atom_of_its_element": {"Ta 5d": 0.52, "Mo 4d": 0.26, "Ir 5d": 0.51}}, "structure": {"cell": {"a": 4.445, "c": 3.305}, "sites": [["Ta", "2e", 0, 0.5, 0.5], ["Mo", "1a", 0, 0, 0], ["Ir", "1c", 0.5, 0.5, 0]], "relaxed_in": "r²SCAN", "starting_structure": "a calculated one from the Alexandria database"}, "ground_state": {"method": "r²SCAN", "program": "our DFT code", "energy_above_hull_meV_per_atom": 23, "magnetic_order": "none"}, "notes_on_the_results": {"notes": ["Within 1.5 eV of the Fermi level the density of states, per eV and atom and averaged over about 0.1 eV, is highest (1.24) at +0.80 eV. Within 1.5 eV of the Fermi level it is lowest (0.38) at −0.40 eV."]}, "run_times": {"this_property": ["Our DFT code, r²SCAN single point with density of states (4 atoms, 704 k-points, 4,500-point k-mesh for the density of states): 43 s on 4 vCPUs (Intel Xeon)."]}}